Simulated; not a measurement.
{"formula": "Mg6NiAu5", "space_group": "Cmmm", "property": "orbital make-up of the electronic states", "method": {"name": "r²SCAN, with Löwdin's projections of the states", "program": "our DFT code", "known_error": "In our tests on 61 crystals, our DFT code and VASP agreed within 0.05 eV on a centre and 1 point on a share nine times in ten, but another choice of orbitals often changes a share by 10 to 60% of itself, and typically moves a centre by 0.1 eV, or by 0.3 for an early metal's d and 0.7 for a metal's p."}, "notes": ["Our DFT code projects the states on free atoms' orbitals, made orthogonal by Löwdin's method, and our own script averages over energy, so counts and shares are approximate.", "A shell's centre is the mean energy of the middle 80% of its filled states, over all its element's atoms, and its marks are the means around their 10% and 90% points. Its count includes its share of the bonds, so a formally empty shell has one too.", "Energies are from the Fermi level, and states are counted down to −12 eV. A shell may have gaps between its marks, so its centre is a mean and needn't be a level. Weight in a distant band can pull a mark far out, and the centre too.", "Densities of states are of both spins, and are converged to about 5%, except beside narrow peaks and in dips. Those at the Fermi level are averaged over about 0.1 eV, so beside a steep edge they take in its tail.", "These states are calculated without spin–orbit coupling, which would split Au 5d."], "caution": "Some of these results are doubtful; see the notes after them.", "structure": {"cell": {"a": 4.552, "b": 13.673, "c": 6.512}, "sites": [["Mg", "4k", 0, 0, 0.2461], ["Mg", "8n", 0, 0.3372, 0.243], ["Ni", "2b", 0.5, 0, 0], ["Au", "2c", 0.5, 0, 0.5], ["Au", "4i", 0, 0.1613, 0], ["Au", "4j", 0, 0.1712, 0.5]], "relaxed_in": "r²SCAN", "starting_structure": "a calculated one from the Alexandria database"}, "values": {"filled_shells": {"Ni 3d": {"electrons_per_atom": 9.1, "centre_eV": -1.3, "lower_mark_eV": -2.0, "upper_mark_eV": -0.6}, "Au 5d": {"electrons_per_atom": 9.8, "centre_eV": -5.15, "lower_mark_eV": -6.1, "upper_mark_eV": -4.0}}, "states_at_the_fermi_level_per_eV_per_atom": 0.3, "mean_states_per_eV_per_atom_in_ranges_from_the_fermi_level": {"−1.5 to 0 eV": 0.63, "−0.3 to 0 eV": 0.32, "0 to 0.3 eV": 0.31, "0 to 1.5 eV": 0.28}, "shares_at_the_fermi_level_percent": {"Ni 3d": 17, "Au 5d": 6, "the rest": 76}, "states_at_the_fermi_level_per_eV_per_atom_of_its_element": {"Ni 3d": 0.64, "Au 5d": 0.046}}, "ground_state": {"method": "r²SCAN", "program": "our DFT code", "energy_above_hull_meV_per_atom": 31, "magnetic_order": "none"}, "notes_on_the_results": {"notes": ["Within 1.5 eV of the Fermi level the density of states, per eV and atom and averaged over about 0.1 eV, is highest (1.36) at −1.35 eV. It stays above half of that from −1.68 to −1.07 eV, which reaches beyond those 1.5 eV. Within 1.5 eV of the Fermi level it is lowest (0.26) at +1.00 eV.", "The rest of the states lies in shells that aren't named, such as most elements' outer s, or in no orbital, as between the atoms. At the Fermi level it is so large that the named shells are a poor description. Most metals' empty p shells aren't projected on, so their neighbours' counts and shares take in part of that weight.", "The remaining notes are on the crystal's structure and ground state.", "The crystal's relaxation began in space group P2/m with 12 atoms in the primitive cell, and ended within 0.03 Å of the higher symmetry of space group Cmmm."]}, "run_times": {"this_property": ["Our DFT code, r²SCAN single point with density of states (12 atoms, 240 k-points, 1,500-point k-mesh for the density of states): 45 s on 16 vCPUs (AMD EPYC)."]}}